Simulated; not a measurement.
{"formula": "CuAgGa", "space_group": "C2/m", "property": "plasma frequency and Fermi velocity", "method": {"name": "r²SCAN", "program": "The DFT code and BoltzTraP2 26.3.1", "known_error": "In our tests on 28 metals, its plasma frequencies missed the measured ones by 13% in the median and were mostly too high, most of all in the magnets Fe and FeSn, at 1.7 and 2.6 times the measured."}, "notes": ["BoltzTraP2 interpolated the bands from 1662 irreducible k-points. The sums over the Fermi surface are at 300 K, without spin–orbit coupling. The plasma frequency is Drude's, unscreened. All electrons are taken to have one mean free path λ, which isn't calculated. Correlations that make electrons heavier are left out."], "values": {"plasma_frequency_eV": 7.11, "rms_fermi_velocity_1e5_m_per_s": 10.9, "resistivity_times_mean_free_path_1e-16_ohm_m2": 11.0, "lowest_plasma_frequency_eV": 6.47, "highest_plasma_frequency_eV": 8.15, "resistivity_times_mean_free_path_along_best_axis_1e-16_ohm_m2": 8.69, "resistivity_times_mean_free_path_along_worst_axis_1e-16_ohm_m2": 12.8}, "structure": {"cell": {"a": 8.681, "b": 2.963, "c": 7.086, "beta": 98.43}, "sites": [["Cu", "4i", 0.1359, 0, 0.4267], ["Ag", "4i", 0.3479, 0, 0.8928], ["Ga", "4i", 0.402, 0, 0.2917]], "relaxed_in": "r²SCAN", "starting_structure": "a calculated one from the Alexandria database"}, "ground_state": {"method": "r²SCAN", "program": "dft", "energy_above_hull_meV_per_atom": 56, "magnetic_order": "none"}, "notes_on_the_results": {"notes": ["The plasma frequency is 8.15 eV at 7° from [101], 6.59 at 18° from [10−1] and 6.47 along b, with a root mean square of 7.11. On their own k-mesh, these sums have 0.25 states per eV and atom at the Fermi level.", "The resistivity times λ is 8.69 × 10⁻¹⁶ Ω m² at 12° from [101], 12.5 along b and 12.8 at 23° from c, with a harmonic mean of 11.0."]}, "run_times": {"this_property": ["r²SCAN single point with band energies (6 atoms, 588 k-points, bands at 216 k-points): 21 s on 4 vCPUs (Intel Xeon).", "r²SCAN single point with band energies, 5 runs (6 atoms, 588 k-points): from 10 s to 13 s (both of those: bands at 831 k-points) on 16 vCPUs (AMD EPYC), summing to 55 s.", "BoltzTraP2, band interpolation and Boltzmann transport, 3 runs (6 atoms, 5 bands): from 11 s (216 irreducible k-points) to 17 s (1,662 irreducible k-points) on 4 vCPUs (AMD EPYC), summing to 39 s.", "Together these used 19 vCPU-minutes."]}}